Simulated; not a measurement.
{"formula": "Al3CrO6", "space_group": "Pc", "property": "magnetic ground state among collinear orders", "method": {"name": "r²SCAN+U (U = 1 eV on Cr)", "program": "dft", "known_error": "On oxides and halides with a U in our tests, it told rightly whether a magnet has a net moment or is an antiferromagnet in 158 of 184, missed measured ordered moments by 0.3 μB on average, and gave an order to 10 of 11 that really have none. Its competing phases and elements may have used one too. Put on one zero, their energies agreed within 0.13 meV per atom in nine of ten, but about one magnetic run in fifty ended in another state."}, "notes": ["The moments are spins alone, and a site's is that within a sphere whose radius is about 0.4 of its atom's shortest bond.", "In our tests on oxides, the gap in r²SCAN with a U missed measured ones by 0.5 eV on average, and was about as often too wide as too narrow."], "caution": "Some of these results are doubtful; see the notes after them.", "structure": {"cell": {"a": 5.186, "b": 4.821, "c": 7.096, "beta": 95.73}, "sites": [["Al", "2a", 0, 0.0016, 0], ["Al", "2a", 0.09, 0.4976, 0.7058], ["Al", "2a", 0.4932, 0.4983, 0.5025], ["Cr", "2a", 0.595, 0.0019, 0.2031], ["O", "2a", 0.141, 0.3429, 0.9496], ["O", "2a", 0.2842, 0.1994, 0.5972], ["O", "2a", 0.442, 0.3623, 0.2573], ["O", "2a", 0.6478, 0.1643, 0.9551], ["O", "2a", 0.7945, 0.3099, 0.599], ["O", "2a", 0.9555, 0.154, 0.2581]], "relaxed_in": "r²SCAN+U (U = 1 eV on Cr)", "starting_structure": "a calculated one from the Materials Project"}, "values": {"magnetic_order": "antiferromagnetic", "kind_of_order_is_decided_in_this_method": true, "net_moment_μB_per_formula_unit": 0.0, "site_moments_μB": {"Cr": [2.42, -2.42]}, "list_of_orders": [{"order": "the ground state's order (spins opposed in none of the Cr–Cr pairs at 3.55 Å, all at 4.82 Å and all at 5.19 Å)", "energy_meV_per_magnetic_atom": -0.8}, {"order": "spins opposed in none of the Cr–Cr pairs at 3.55 Å, all at 4.82 Å and none at 5.19 Å", "energy_meV_per_magnetic_atom": -0.8}, {"order": "spins opposed in none of the Cr–Cr pairs at 3.55 Å, none at 4.82 Å and all at 5.19 Å", "energy_meV_per_magnetic_atom": -0.1}, {"order": "parallel spins", "energy_meV_per_magnetic_atom": 0}, {"order": "spins opposed in all of the Cr–Cr pairs at 3.55 Å, all at 4.82 Å and none at 5.19 Å", "energy_meV_per_magnetic_atom": 7.3}]}, "ground_state": {"method": "r²SCAN+U", "program": "dft", "energy_above_hull_meV_per_atom": 17}, "notes_on_the_results": {"notes": ["By their coarse meshes of k-points, the list's energies can be several meV off.", "Spins are parallel out to 3.55 Å, and opposed in all of the Cr–Cr pairs at 4.82 Å and in all at 5.19 Å. The spins form alternating (110) layers, 3.5 Å apart.", "This is the lowest state found from 14 collinear starts. The list's distances and energies, per Cr, are from rougher runs with fewer k-points, on the structure relaxed from parallel spins. With the full k-points, and relaxed only where that promised a gain, this state lies 0.8 meV per Cr below parallel spins. Relaxing this order promised next to no gain, so its structure is the one to which the parallel start relaxed. The list leaves out further states, from +2.9 up."]}}